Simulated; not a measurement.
{"formula": "LaPt", "space_group": "Cmcm", "property": "relaxed structure and ground state", "method": {"name": "RPBE", "program": "dft", "in_general": "The crystal is relaxed with density functional theory in a plane-wave PAW code, using RPBE, a GGA functional, with spin. DFT starts from a learned potential's guess (PET-MAD or PET-OMat) where that lies near the starting structure, and from the starting structure too where the guess goes far. A few collinear magnetic orders are tried wherever a moment survives, and the relaxation keeps the starting symmetry unless such an order lowers it. All this is at 0 K, for perfectly ordered crystals, without zero-point energy, spin–orbit coupling, a Hubbard U or long-range dispersion forces."}, "structure": {"cell": {"a": 4.03, "b": 11.283, "c": 4.622}, "sites": [["La", "4c", 0, 0.1351, 0.25], ["Pt", "4c", 0, 0.4081, 0.25]], "relaxed_in": "RPBE", "starting_structure": "a calculated one from the Materials Project", "before_relaxation": {"space_group": "Cmcm", "cell": {"a": 3.985, "b": 11.166, "c": 4.546}, "sites": [["La", "4c", 0, 0.1356, 0.25], ["Pt", "4c", 0, 0.4088, 0.25]]}}, "values": {"volume_Å3_per_atom": 26.27, "density_g_per_cm3": 10.56, "formation_energy_eV_per_atom": -1.179, "band_gap_eV": 0.0, "magnetic_order": "none"}, "notes_on_the_results": {"notes": ["Relaxed LaPt: space group Cmcm, 4 atoms in the primitive cell, 26.27 Å³ per atom, 10.56 g/cm³", "Neighbours: La has 7 Pt (1 at 3.08, 4 at 3.10 and 2 at 3.26 Å) and 8 La (2 at 3.83, 4 at 4.01 and 2 at 4.03 Å). Pt has 7 La (1 at 3.08, 4 at 3.10 and 2 at 3.26 Å) and 2 Pt at 3.11 Å.", "Formation energy: −1.179 eV per atom, from double hcp La (space group P6_3/mmc) and fcc Pt (space group Fm-3m).", "Magnetism: no moments. No lower state came from starting with parallel or opposed spins.", "Band gap (RPBE): none, so it is a metal. The density of states at the Fermi level, averaged over about 0.1 eV, is 0.75 per eV per atom."]}, "run_times": {"this_calculation": ["RPBE single point, 11 runs: from 4 s (4 atoms, 320 k-points, light settings) to 13 s (8 atoms, 192 k-points, spin-polarised, light settings) on 4 vCPUs (AMD EPYC), summing to 79 s.", "RPBE relaxation (4 atoms, 420 k-points, 5 steps): 8 s on 4 vCPUs (AMD EPYC).", "RPBE relaxation (4 atoms, 2,112 k-points, 5 steps): 11 s on 16 vCPUs (AMD EPYC).", "RPBE single point with band energies (4 atoms, 420 k-points, bands at 318 k-points): 11 s on 4 vCPUs (AMD EPYC).", "Together these used 9.5 vCPU-minutes."]}}